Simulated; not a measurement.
{"formula": "FeTaMoO6", "space_group": "P4_2nm", "property": "piezoelectric response", "method": {"name": "r²SCAN+U (U = 2.5 eV on Fe and 2.7 eV on Mo), from the Berry phases and stresses of strained cells, the Born charges and the vibrations at Γ, at 0 K, with those charges from Berry phases, and with the electronic permittivity in HSE06, in its magnetic order", "program": "dft", "known_error": "In our tests of r²SCAN on three crystals like wurtzite, d₃₃ was 2 to 20% from the measured one, and a soft crystal's coefficients, or those whose electrons' and atoms' parts largely cancel, can be much further off; none of those tests was on a magnet."}, "notes": ["Perturbation theory here doesn't take r²SCAN with spin, so the electronic permittivity, on which k² and g rest in part, is HSE06's. In our tests HSE06's electronic permittivity was 5% below the measured one in MnO, and 7 to 25% below PBEsol+U's in four oxides.", "The coefficients are the independent ones of one domain, in Voigt's notation, with x along a and y in the plane of a and b. e is for a held strain, and d for a free crystal. Both change sign in the inverted crystal.", "The values leave out spin–orbit coupling.", "The remaining notes are on the crystal's structure and ground state.", "The gap in r²SCAN+U may be too narrow, but a U on Mo or W can also open a gap in a crystal that is really a metal.", "r²SCAN+U can choose the wrong magnetic order, or give one to a crystal that really has none."], "values": {"largest_longitudinal_e_C_per_m2": 0.67, "largest_longitudinal_d_pC_per_N": 5.0, "largest_shear_d_pC_per_N": 11.9, "size_of_hydrostatic_d_pC_per_N": 1.0, "largest_longitudinal_g_mV_m_per_N": 16.2, "largest_thickness_coupling_k2_percent": 0.4, "largest_shear_thickness_coupling_k2_percent": 1.8, "largest_clamped_film_e31f_C_per_m2": 0.98, "largest_harvesting_figure_GPa": 2.4, "e_C_per_m2": {"e15": 0.91, "e31": -0.51, "e33": 0.58}, "d_pC_per_N": {"d15": 11.9, "d31": -2.8, "d33": 4.7}, "elastic_constants_GPa": {"C11": 271, "C12": 170, "C13": 160, "C33": 318, "C44": 76.1, "C66": 183}}, "structure": {"cell": {"a": 4.676, "c": 9.383}, "sites": [["Fe", "2a", 0, 0, 0], ["Ta", "2a", 0, 0, 0.3367], ["Mo", "2a", 0, 0, 0.6649], ["O", "4c", 0.1923, 0.1923, 0.4973], ["O", "4c", 0.2058, 0.2058, 0.8214], ["O", "4c", 0.2139, 0.2139, 0.1789]], "relaxed_in": "r²SCAN+U (U = 2.5 eV on Fe and 2.7 eV on Mo)", "starting_structure": "a calculated one from the Alexandria database"}, "ground_state": {"method": "r²SCAN+U", "program": "dft", "energy_above_hull_meV_per_atom": 51, "magnetic_order": "antiferromagnetic"}, "notes_on_the_results": {"notes": ["The longitudinal e is largest in size along any direction 39° from c, at +0.67 C/m². Of that, +0.08 comes from the electrons with the atoms held, and +0.59 from the atoms' shifts, which follow the vibration at 50 cm⁻¹ (74% Ta and 20% Mo, by kinetic energy).", "A plate's most nearly longitudinal thickness vibration has a coupling k² of up to 0.4%, with the plate's normal along (x, y, z) = (0.45, 0.00, 0.89). Along it, the static permittivity with the cell held is 39.1, and the stiffness against stretching is 314 GPa. A shear thickness vibration's k² is up to 1.8%, with the normal along any direction normal to c. Its motion is along (x, y, z) = (0.00, 0.00, 1.00) if the normal lies along x, with an e of 0.91 C/m² in size and a stiffness at zero field of 76.1 GPa. The static permittivity along that normal is 68.1.", "In a film that its substrate holds in the plane, the transverse coefficient e₃₁,f, which is the charge on its faces for a stretch in the plane, is up to 0.98 C/m² in size, with the film's normal along (x, y, z) = (0.66, 0.00, 0.75). With that normal, e₃₁,f is −0.98 C/m² for a stretch along (x, y, z) = (0.75, 0.00, −0.66), against −0.69 for one across that. Of the −0.98, −0.05 comes from the electrons with the atoms held, and −0.93 from the atoms' shifts, which follow the vibration at 50 cm⁻¹ (74% Ta and 20% Mo, by kinetic energy). The harvesting figure e₃₁,f²/ε is up to 2.4 GPa, with the normal along (x, y, z) = (0.50, 0.00, 0.87), where e₃₁,f is 0.94 C/m² in size and the film's relative permittivity is 41.1.", "In size, the largest longitudinal d is 5.0 pC/N, along any direction 34° from c. The largest voltage coefficient g of a plate with electrodes on its faces, which is d over the free crystal's permittivity, both along its normal, is 16.2 mV m/N, along c. The largest shear coefficient of any cut is 11.9 pC/N in size, with the field along any direction normal to c, and the shear in a plane that contains the field. The hydrostatic coefficient, which is the polarisation that an equal pressure on all sides gives, is 1.0 pC/N in size. For a field along the polar axis, in whichever sense gives the larger result, the least of the three principal strain coefficients is −2.8 pC/N.", "For comparison, the crystal was relaxed again and calculated wholly in PBEsol, with a U of 3.5 eV on Fe and 4.38 eV on Mo. Its volume there is 0.7% smaller. Its gap on the k-mesh is then 1.11 eV. That gives a largest longitudinal e of 0.46 C/m² and d of 5.0 pC/N. That relaxation, and any run in PBEsol with phonons or Berry phases, count in this record's times, but not in its values."]}, "run_times": {"this_property": ["r²SCAN+U finite-difference Γ-point phonons with their ground state (36 atoms, 75 k-points, spin-polarised): 46 min on 16 vCPUs (AMD EPYC).", "r²SCAN+U single point with Berry-phase polarisation, 27 runs (36 atoms, spin-polarised): from 75 s (7×7×7 k-mesh) to 9.3 min (6×6×6 k-mesh) on 16 vCPUs, summing to 1.7 h.", "HSE06 single point (36 atoms, 32 k-points, spin-polarised): 9.0 min on 16 vCPUs (Intel Xeon).", "HSE06 DFPT permittivity and Born charges with their ground state (36 atoms, 32 k-points, further k-points of its own for the field's response, spin-polarised): 22 min on 32 vCPUs (Intel Xeon).", "PBEsol+U single point, 2 runs (36 atoms, 32 k-points, spin-polarised): 34 to 53 s each on 4 vCPUs (Intel Xeon).", "PBEsol+U single point (36 atoms, 100 k-points, spin-polarised): 26 s on 16 vCPUs (Intel Xeon).", "PBEsol+U search for the lowest filling of the orbitals (36 atoms, 9 k-points, spin-polarised, light settings): 2.9 min on 4 vCPUs (Intel Xeon).", "PBEsol+U relaxation (36 atoms, 32 k-points, spin-polarised, 7 steps): 38 s on 16 vCPUs (Intel Xeon).", "PBEsol+U single point with band energies, 3 runs (36 atoms, 100 k-points, spin-polarised): from 17 s (bands at 14 k-points) to 63 s (bands at 40 k-points) on 16 vCPUs, summing to 2.2 min.", "PBEsol+U DFPT Γ-point phonons, permittivity and Born charges with their ground state (36 atoms, 75 k-points, 144-point k-mesh for the field's response in a reduced basis, spin-polarised): 2.5 h on 32 vCPUs (Intel Xeon).", "PBEsol+U single point with Berry-phase polarisation, 5 runs (36 atoms, 5×5×5 k-mesh, spin-polarised): 17 to 62 s each on 16 vCPUs, summing to 2.7 min.", "Together these used 136 vCPU-hours."]}}